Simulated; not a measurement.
{"series": "dissociative adsorption, as the site's atoms change (reaction: SiH₄(g) → SiH₃* + H*; crystal: Ge; face: (001)-2×1; cover of the other sites: H; site: the two atoms of one dimer)", "what_changes": "the site's atoms", "about": "These values are gathered from the members' own records, and the series may have further members that aren't given here. A pair of members is compared in the methods that have both. The methods disagree on it if two put it in opposite orders, each by more than any stated margin, and it's otherwise too close to tell if one is within that margin. Signs are counted likewise. A percentage is null where the mean size is within the margin. Agreement between methods doesn't show that they're right.", "quantities": [{"quantity": "the barrier from the lowest earlier minimum on the surface to the saddle, in eV", "methods_and_checks": ["Plane-wave PAW DFT on slabs in the DFT code, with no zero-point terms. A learned potential proposed the structures, r²SCAN+rVV10 converged them, and any other method is a single point on those. This sort of step missed our check against measurements. Against 3 measured activation energies of hydrides' and HCl's sticking on Si(001) and Ge(001), with zero-point terms added and the lowest of our mechanisms for each, r²SCAN+rVV10 was off by 0.33 eV on average (98% of their mean size), and too low in each. On the same structures the error was 0.26 eV (77%) in HSE06-D3(BJ), 0.21 eV (62%) in rev-vdW-DF2, 0.19 eV (57%) in RPBE. An apparent activation energy of sticking is only a rough measure of the saddle's energy from the gas. RPBE has no dispersion term, so can put a state that dispersion binds, as it does a large adsorbed molecule, far too high. The methods' agreement is therefore also counted without it. A value “on a cluster” is a hybrid's on the slab, corrected to the named method on a cluster that is cut from it, and so isn't independent of that hybrid's."], "members": [{"member": "at the two atoms of one dimer (bare Ge and bare Ge)", "r²SCAN+rVV10": 0.53, "HSE06-D3(BJ)": 0.62, "rev-vdW-DF2": 0.67, "RPBE": 0.52, "ωB97M-V on a cluster": 0.8}, {"member": "at the two atoms of one dimer (bare Ge and bare Sn)", "r²SCAN+rVV10": 1.46, "HSE06-D3(BJ)": 1.52, "rev-vdW-DF2": 1.55, "RPBE": 1.64, "ωB97M-V on a cluster": 1.74}], "agreement": {"margin": 0.03, "all methods but RPBE and ωB97M-V on a cluster": {"on_each_member's_sign": {"agree": 2, "disagree": 0}, "on_each_pair's_order": {"agree": 1, "disagree": 0}}, "all methods": {"on_each_member's_sign": {"agree": 2, "disagree": 0}, "on_each_pair's_order": {"agree": 1, "disagree": 0}}, "HSE06-D3(BJ) against r²SCAN+rVV10": {"on_each_member's_sign": {"agree": 2, "disagree": 0}, "on_each_pair's_order": {"agree": 1, "disagree": 0}, "mean_difference": 0.075, "mean_absolute_difference_as_percent_of_the_mean_size": 7.5, "mean_absolute_difference_in_changes_between_members_as_percent_of_their_mean_size": 3.2}, "rev-vdW-DF2 against r²SCAN+rVV10": {"on_each_member's_sign": {"agree": 2, "disagree": 0}, "on_each_pair's_order": {"agree": 1, "disagree": 0}, "mean_difference": 0.115, "mean_absolute_difference_as_percent_of_the_mean_size": 11.6, "mean_absolute_difference_in_changes_between_members_as_percent_of_their_mean_size": 5.4}, "RPBE against r²SCAN+rVV10": {"on_each_member's_sign": {"agree": 2, "disagree": 0}, "on_each_pair's_order": {"agree": 1, "disagree": 0}, "mean_difference": 0.085, "mean_absolute_difference_as_percent_of_the_mean_size": 9.5, "mean_absolute_difference_in_changes_between_members_as_percent_of_their_mean_size": 20.4}, "ωB97M-V on a cluster against r²SCAN+rVV10": {"on_each_member's_sign": {"agree": 2, "disagree": 0}, "on_each_pair's_order": {"agree": 1, "disagree": 0}, "mean_difference": 0.275, "mean_absolute_difference_as_percent_of_the_mean_size": 27.6, "mean_absolute_difference_in_changes_between_members_as_percent_of_their_mean_size": 1.1}}}, {"quantity": "the largest rise on the whole way from the reactants to the products, any desorption included, in eV", "methods_and_checks": ["Plane-wave PAW DFT on slabs in the DFT code, with no zero-point terms. A learned potential proposed the structures, r²SCAN+rVV10 converged them, and any other method is a single point on those. This sort of step missed our check against measurements. Against 3 measured activation energies of hydrides' and HCl's sticking on Si(001) and Ge(001), with zero-point terms added and the lowest of our mechanisms for each, r²SCAN+rVV10 was off by 0.33 eV on average (98% of their mean size), and too low in each. On the same structures the error was 0.26 eV (77%) in HSE06-D3(BJ), 0.21 eV (62%) in rev-vdW-DF2, 0.19 eV (57%) in RPBE. An apparent activation energy of sticking is only a rough measure of the saddle's energy from the gas. RPBE has no dispersion term, so can put a state that dispersion binds, as it does a large adsorbed molecule, far too high. The methods' agreement is therefore also counted without it. A value “on a cluster” is a hybrid's on the slab, corrected to the named method on a cluster that is cut from it, and so isn't independent of that hybrid's."], "members": [{"member": "at the two atoms of one dimer (bare Ge and bare Ge)", "r²SCAN+rVV10": 0.53, "HSE06-D3(BJ)": 0.62, "rev-vdW-DF2": 0.67, "RPBE": 0.72, "ωB97M-V on a cluster": 0.8}, {"member": "at the two atoms of one dimer (bare Ge and bare Sn)", "r²SCAN+rVV10": 1.46, "HSE06-D3(BJ)": 1.52, "rev-vdW-DF2": 1.55, "RPBE": 1.71, "ωB97M-V on a cluster": 1.74}], "agreement": {"margin": 0.03, "all methods but RPBE and ωB97M-V on a cluster": {"on_each_member's_sign": {"agree": 2, "disagree": 0}, "on_each_pair's_order": {"agree": 1, "disagree": 0}}, "all methods": {"on_each_member's_sign": {"agree": 2, "disagree": 0}, "on_each_pair's_order": {"agree": 1, "disagree": 0}}, "HSE06-D3(BJ) against r²SCAN+rVV10": {"on_each_member's_sign": {"agree": 2, "disagree": 0}, "on_each_pair's_order": {"agree": 1, "disagree": 0}, "mean_difference": 0.075, "mean_absolute_difference_as_percent_of_the_mean_size": 7.5, "mean_absolute_difference_in_changes_between_members_as_percent_of_their_mean_size": 3.2}, "rev-vdW-DF2 against r²SCAN+rVV10": {"on_each_member's_sign": {"agree": 2, "disagree": 0}, "on_each_pair's_order": {"agree": 1, "disagree": 0}, "mean_difference": 0.115, "mean_absolute_difference_as_percent_of_the_mean_size": 11.6, "mean_absolute_difference_in_changes_between_members_as_percent_of_their_mean_size": 5.4}, "RPBE against r²SCAN+rVV10": {"on_each_member's_sign": {"agree": 2, "disagree": 0}, "on_each_pair's_order": {"agree": 1, "disagree": 0}, "mean_difference": 0.22, "mean_absolute_difference_as_percent_of_the_mean_size": 22.1, "mean_absolute_difference_in_changes_between_members_as_percent_of_their_mean_size": 6.5}, "ωB97M-V on a cluster against r²SCAN+rVV10": {"on_each_member's_sign": {"agree": 2, "disagree": 0}, "on_each_pair's_order": {"agree": 1, "disagree": 0}, "mean_difference": 0.275, "mean_absolute_difference_as_percent_of_the_mean_size": 27.6, "mean_absolute_difference_in_changes_between_members_as_percent_of_their_mean_size": 1.1}}}, {"quantity": "the saddle's energy from the gas, in eV", "methods_and_checks": ["Plane-wave PAW DFT on slabs in the DFT code, with no zero-point terms. A learned potential proposed the structures, r²SCAN+rVV10 converged them, and any other method is a single point on those. This sort of step missed our check against measurements. Against 3 measured activation energies of hydrides' and HCl's sticking on Si(001) and Ge(001), with zero-point terms added and the lowest of our mechanisms for each, r²SCAN+rVV10 was off by 0.33 eV on average (98% of their mean size), and too low in each. On the same structures the error was 0.26 eV (77%) in HSE06-D3(BJ), 0.21 eV (62%) in rev-vdW-DF2, 0.19 eV (57%) in RPBE. An apparent activation energy of sticking is only a rough measure of the saddle's energy from the gas. RPBE has no dispersion term, so can put a state that dispersion binds, as it does a large adsorbed molecule, far too high. The methods' agreement is therefore also counted without it. A value “on a cluster” is a hybrid's on the slab, corrected to the named method on a cluster that is cut from it, and so isn't independent of that hybrid's."], "members": [{"member": "at the two atoms of one dimer (bare Ge and bare Ge)", "r²SCAN+rVV10": 0.2, "HSE06-D3(BJ)": 0.17, "rev-vdW-DF2": 0.38, "RPBE": 0.72, "ωB97M-V on a cluster": 0.37}, {"member": "at the two atoms of one dimer (bare Ge and bare Sn)", "r²SCAN+rVV10": 1.15, "HSE06-D3(BJ)": 1.12, "rev-vdW-DF2": 1.3, "RPBE": 1.71, "ωB97M-V on a cluster": 1.37}], "agreement": {"margin": 0.03, "all methods but RPBE and ωB97M-V on a cluster": {"on_each_member's_sign": {"agree": 2, "disagree": 0}, "on_each_pair's_order": {"agree": 1, "disagree": 0}}, "all methods": {"on_each_member's_sign": {"agree": 2, "disagree": 0}, "on_each_pair's_order": {"agree": 1, "disagree": 0}}, "HSE06-D3(BJ) against r²SCAN+rVV10": {"on_each_member's_sign": {"agree": 2, "disagree": 0}, "on_each_pair's_order": {"agree": 1, "disagree": 0}, "mean_difference": -0.03, "mean_absolute_difference_as_percent_of_the_mean_size": 4.4, "mean_absolute_difference_in_changes_between_members_as_percent_of_their_mean_size": 0.0}, "rev-vdW-DF2 against r²SCAN+rVV10": {"on_each_member's_sign": {"agree": 2, "disagree": 0}, "on_each_pair's_order": {"agree": 1, "disagree": 0}, "mean_difference": 0.165, "mean_absolute_difference_as_percent_of_the_mean_size": 24.4, "mean_absolute_difference_in_changes_between_members_as_percent_of_their_mean_size": 3.2}, "RPBE against r²SCAN+rVV10": {"on_each_member's_sign": {"agree": 2, "disagree": 0}, "on_each_pair's_order": {"agree": 1, "disagree": 0}, "mean_difference": 0.54, "mean_absolute_difference_as_percent_of_the_mean_size": 80.0, "mean_absolute_difference_in_changes_between_members_as_percent_of_their_mean_size": 4.2}, "ωB97M-V on a cluster against r²SCAN+rVV10": {"on_each_member's_sign": {"agree": 2, "disagree": 0}, "on_each_pair's_order": {"agree": 1, "disagree": 0}, "mean_difference": 0.195, "mean_absolute_difference_as_percent_of_the_mean_size": 28.9, "mean_absolute_difference_in_changes_between_members_as_percent_of_their_mean_size": 5.3}}}, {"quantity": "the adsorption energy, in eV", "methods_and_checks": ["Plane-wave PAW DFT on slabs in the DFT code, with no zero-point terms. A learned potential proposed the structures, r²SCAN+rVV10 converged them, and any other method is a single point on those. This sort of step missed our check against measurements. Against 3 measured activation energies of hydrides' and HCl's sticking on Si(001) and Ge(001), with zero-point terms added and the lowest of our mechanisms for each, r²SCAN+rVV10 was off by 0.33 eV on average (98% of their mean size), and too low in each. On the same structures the error was 0.26 eV (77%) in HSE06-D3(BJ), 0.21 eV (62%) in rev-vdW-DF2, 0.19 eV (57%) in RPBE. An apparent activation energy of sticking is only a rough measure of the saddle's energy from the gas. RPBE has no dispersion term, so can put a state that dispersion binds, as it does a large adsorbed molecule, far too high. The methods' agreement is therefore also counted without it. A value “on a cluster” is a hybrid's on the slab, corrected to the named method on a cluster that is cut from it, and so isn't independent of that hybrid's."], "members": [{"member": "at the two atoms of one dimer (bare Ge and bare Ge)", "r²SCAN+rVV10": -0.33, "HSE06-D3(BJ)": -0.45, "rev-vdW-DF2": -0.29, "RPBE": 0.2, "ωB97M-V on a cluster": -0.43}, {"member": "at the two atoms of one dimer (bare Ge and bare Sn)", "r²SCAN+rVV10": -0.3, "HSE06-D3(BJ)": -0.4, "rev-vdW-DF2": -0.25, "RPBE": 0.08, "ωB97M-V on a cluster": -0.36}], "agreement": {"margin": 0.03, "all methods but RPBE and ωB97M-V on a cluster": {"on_each_member's_sign": {"agree": 2, "disagree": 0}, "on_each_pair's_order": {"agree": 0, "disagree": 0, "too_close_to_tell": 1}}, "all methods": {"on_each_member's_sign": {"agree": 0, "disagree": 2}, "on_each_pair's_order": {"agree": 0, "disagree": 1}}, "HSE06-D3(BJ) against r²SCAN+rVV10": {"on_each_member's_sign": {"agree": 2, "disagree": 0}, "on_each_pair's_order": {"agree": 0, "disagree": 0, "too_close_to_tell": 1}, "mean_difference": -0.11, "mean_absolute_difference_as_percent_of_the_mean_size": 34.9, "mean_absolute_difference_in_changes_between_members_as_percent_of_their_mean_size": 66.7}, "rev-vdW-DF2 against r²SCAN+rVV10": {"on_each_member's_sign": {"agree": 2, "disagree": 0}, "on_each_pair's_order": {"agree": 0, "disagree": 0, "too_close_to_tell": 1}, "mean_difference": 0.045, "mean_absolute_difference_as_percent_of_the_mean_size": 14.3, "mean_absolute_difference_in_changes_between_members_as_percent_of_their_mean_size": 33.3}, "RPBE against r²SCAN+rVV10": {"on_each_member's_sign": {"agree": 0, "disagree": 2}, "on_each_pair's_order": {"agree": 0, "disagree": 0, "too_close_to_tell": 1}, "mean_difference": 0.455, "mean_absolute_difference_as_percent_of_the_mean_size": 144.4, "mean_absolute_difference_in_changes_between_members_as_percent_of_their_mean_size": 500.0}, "ωB97M-V on a cluster against r²SCAN+rVV10": {"on_each_member's_sign": {"agree": 2, "disagree": 0}, "on_each_pair's_order": {"agree": 0, "disagree": 0, "too_close_to_tell": 1}, "mean_difference": -0.08, "mean_absolute_difference_as_percent_of_the_mean_size": 25.4, "mean_absolute_difference_in_changes_between_members_as_percent_of_their_mean_size": 133.3}}}, {"quantity": "the reaction energy, in eV", "methods_and_checks": ["Plane-wave PAW DFT on slabs in the DFT code, with no zero-point terms. A learned potential proposed the structures, r²SCAN+rVV10 converged them, and any other method is a single point on those. This sort of step missed our check against measurements. Against 3 measured activation energies of hydrides' and HCl's sticking on Si(001) and Ge(001), with zero-point terms added and the lowest of our mechanisms for each, r²SCAN+rVV10 was off by 0.33 eV on average (98% of their mean size), and too low in each. On the same structures the error was 0.26 eV (77%) in HSE06-D3(BJ), 0.21 eV (62%) in rev-vdW-DF2, 0.19 eV (57%) in RPBE. An apparent activation energy of sticking is only a rough measure of the saddle's energy from the gas. RPBE has no dispersion term, so can put a state that dispersion binds, as it does a large adsorbed molecule, far too high. The methods' agreement is therefore also counted without it. A value “on a cluster” is a hybrid's on the slab, corrected to the named method on a cluster that is cut from it, and so isn't independent of that hybrid's."], "members": [{"member": "at the two atoms of one dimer (bare Ge and bare Ge)", "r²SCAN+rVV10": -1.7, "HSE06-D3(BJ)": -1.79, "rev-vdW-DF2": -1.3, "RPBE": -0.98, "ωB97M-V on a cluster": -1.77}, {"member": "at the two atoms of one dimer (bare Ge and bare Sn)", "r²SCAN+rVV10": -1.33, "HSE06-D3(BJ)": -1.44, "rev-vdW-DF2": -0.93, "RPBE": -0.6, "ωB97M-V on a cluster": -1.45}], "agreement": {"margin": 0.03, "all methods but RPBE and ωB97M-V on a cluster": {"on_each_member's_sign": {"agree": 2, "disagree": 0}, "on_each_pair's_order": {"agree": 1, "disagree": 0}}, "all methods": {"on_each_member's_sign": {"agree": 2, "disagree": 0}, "on_each_pair's_order": {"agree": 1, "disagree": 0}}, "HSE06-D3(BJ) against r²SCAN+rVV10": {"on_each_member's_sign": {"agree": 2, "disagree": 0}, "on_each_pair's_order": {"agree": 1, "disagree": 0}, "mean_difference": -0.1, "mean_absolute_difference_as_percent_of_the_mean_size": 6.6, "mean_absolute_difference_in_changes_between_members_as_percent_of_their_mean_size": 5.4}, "rev-vdW-DF2 against r²SCAN+rVV10": {"on_each_member's_sign": {"agree": 2, "disagree": 0}, "on_each_pair's_order": {"agree": 1, "disagree": 0}, "mean_difference": 0.4, "mean_absolute_difference_as_percent_of_the_mean_size": 26.4, "mean_absolute_difference_in_changes_between_members_as_percent_of_their_mean_size": 0.0}, "RPBE against r²SCAN+rVV10": {"on_each_member's_sign": {"agree": 2, "disagree": 0}, "on_each_pair's_order": {"agree": 1, "disagree": 0}, "mean_difference": 0.725, "mean_absolute_difference_as_percent_of_the_mean_size": 47.9, "mean_absolute_difference_in_changes_between_members_as_percent_of_their_mean_size": 2.7}, "ωB97M-V on a cluster against r²SCAN+rVV10": {"on_each_member's_sign": {"agree": 2, "disagree": 0}, "on_each_pair's_order": {"agree": 1, "disagree": 0}, "mean_difference": -0.095, "mean_absolute_difference_as_percent_of_the_mean_size": 6.3, "mean_absolute_difference_in_changes_between_members_as_percent_of_their_mean_size": 13.5}}}]}